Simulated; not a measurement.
{"formula": "Zn2Ge2As3P", "space_group": "C2", "property": "elastic stiffness", "method": {"name": "r²SCAN, from the stresses under strains of about 1% with the atoms relaxed, at 0 K", "program": "dft", "known_error": "In our tests of r²SCAN on semiconductors and insulators without moments, the bulk modulus was typically 6% from the measured one (167 crystals), and the shear modulus 4%, mostly too high (57)."}, "notes": ["The constants are the independent ones, in Voigt's notation, with x along a and y in the plane of a and b.", "The first three moduli are a polycrystal's, as Hill's means of Reuss's and Voigt's bounds, and they give the sound speeds and the Debye temperature. The hydrostatic bulk modulus is a single crystal's, in the limit of zero pressure. The minimum conductivity is Cahill's estimate of what vibrations alone would carry in the same solid fully disordered, at high temperature, and isn't the crystal's.", "An elastically stable crystal can still have unstable vibrations."], "structure": {"cell": {"a": 12.392, "b": 5.625, "c": 5.605, "beta": 116.63}, "sites": [["Zn", "4c", 0.1208, 0, 0.8613], ["Ge", "4c", 0.1236, 0.4862, 0.3787], ["As", "2a", 0, 0.7393, 0], ["As", "4c", 0.2499, 0.2405, 0.2488], ["P", "2b", 0, 0.2484, 0.5]], "relaxed_in": "r²SCAN", "starting_structure": "a calculated one from the Open Quantum Materials Database"}, "values": {"bulk_modulus_GPa": 73.2, "shear_modulus_GPa": 46.6, "young_modulus_GPa": 115, "poisson_ratio": 0.24, "elastically_stable": true, "elastic_constants_GPa": {"C11": 134, "C12": 51.7, "C13": 34.0, "C22": 117, "C23": 51.6, "C33": 134, "C44": 59.1, "C55": 41.7, "C66": 60.6, "C15": -13.7, "C25": 0.8, "C35": 13.4, "C46": 0.4}, "density_g_per_cm3": 5.06, "hydrostatic_bulk_modulus_GPa": 73.2, "bulk_modulus_bounds_GPa": [73.2, 73.2], "shear_modulus_bounds_GPa": [44.4, 48.8], "universal_anisotropy_index": 0.49, "bulk_over_shear_modulus": 1.57, "young_moduli_along_x_y_z_GPa": [104, 84.9, 104], "linear_compressibilities_along_x_y_z_per_TPa": [4.53, 4.53, 4.59], "longitudinal_sound_speed_km_per_s": 5.17, "transverse_sound_speed_km_per_s": 3.04, "mean_sound_speed_km_per_s": 3.36, "debye_temperature_K": 358, "minimum_lattice_thermal_conductivity_W_per_m_K": 0.8}, "ground_state": {"method": "r²SCAN", "program": "dft", "energy_above_hull_meV_per_atom": 3, "magnetic_order": "none"}, "notes_on_the_results": {"notes": ["The remaining notes are on the crystal's structure and ground state.", "At its size, the gap in r²SCAN is typically 20 to 40% too narrow, by our tests, and can be under half the real one."]}, "run_times": {"this_property": ["r²SCAN relaxation in a fixed cell for the elastic constants, 8 runs (8 atoms, 288 k-points, 4 steps): 26 s to 1.9 min each on 16 vCPUs, summing to 11 min."]}}